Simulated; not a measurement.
{"material": "amorphous Ho₀.₈Sn₀.₂O₁.₆ on 4H-SiC", "family": "amorphous insulators on GaN and silicon carbide", "design": {"channel": "4H-SiC", "host": "Ho", "guest": "Sn", "share": 0.2, "nitrogen": 0}, "what": "one periodic stack of amorphous Ho₀.₈Sn₀.₂O₁.₆ and 4H-SiC(0001), with two interfaces", "formula": "Ho28Sn7C120H24O68Si120", "method": "Quenched from the melt with the learned potential PET-MAD, and partly relaxed in r²SCAN (our DFT code) with the channel's inner planes held. The barriers use this stack's line-up, HSE06 edges for the channel, and dielectric-dependent PBE0 edges for the vibrating glass. The channel is two mirrored halves, whose backs are capped with hydrogen and face each other across a gap.", "check_against_measurements": {"summary": "Barriers for holes were compared with 18 photoemission values from three groups, mostly of simple oxides on GaN. A change of insulator within one group's values was 0.63 eV off, against 1.03 eV for predicting no change, but among the metal oxides alone it was hardly better than predicting no change. Barriers for electrons failed the same check (1.6 eV off, no better than no change), and oxynitrides, the interface's own dipole and the other properties are unchecked.", "properties": {"barrier for holes": {"bar": "missed, with an error in a change of 0.63 eV, where 0.5 was allowed and predicting no change gives 1.03", "least_change_taken_as_resolved": "0.65 eV"}}, "failed": {"barrier for electrons": "an error in a change of 1.63 eV, against a bar of 0.50 and 1.60 for predicting no change"}}, "known_limit": "Against 12 measured cases on GaN and SiC, ten of this method's conduction edges were within about 0.8 eV, as often high as low. MgO's was about 3 eV too low, and that of an oxide of Al and Ti 1.5 eV too high. So a change in the barrier for electrons between insulators was no better than predicting none. Where our DFT code holds a lanthanide's 4f shell in the core, it uses pslibrary's PAW files with an added f projector. That projector was set by agreement with VASP, so a repeat in VASP isn't wholly independent.", "caveats": ["The learned potential treated Ho as Y. DFT has Ho with its 4f shell in the core, so the edges leave out any 4f levels.", "By our own rule, a cell is partly crystallised if its cations' strongest Bragg peak is over half a perfect crystal's. Glassy ones have 0.15 to 0.4 of it, and some lie between.", "The hybrid's gaps of these glasses can miss those of real films by about 2 eV either way. Silica's is 9.9 eV against a measured 8.9 (Afanas'ev and Stesmans, 2000), and MgO's barriers on GaN are 2.3 eV for holes and 0.1 for electrons, against a measured 1.2 and 2.8 (Supardan and colleagues, 2019)."], "quench_ps": 13.8, "partly_crystallised": false, "strongest_bragg_peak_of_the_cations": 0.292, "barriers_ev": {"electrons": null, "holes": null}, "r2scan_gap_at_one_k_point_ev": 0.054, "largest_force_left_ev_angstrom": 0.125, "structure_from_learned_potential": {"lattice_angstrom": [[9.228, 5.328, 0.0], [-9.228, 5.328, 0.0], [0.0, 0.0, 44.94]], "sites_fractional": [["Si", 0.0027, 0.5053, 0.6107], ["Si", 0.1643, 0.8374, 0.6094], ["Si", 0.0022, 0.0063, 0.6102], ["Si", 0.1675, 0.3391, 0.6101], ["Si", 0.3381, 0.6714, 0.6101], ["Si", 0.3363, 0.1704, 0.612], ["Si", 0.5036, 0.5051, 0.6093], ["Si", 0.6729, 0.8425, 0.6078], ["Si", 0.5003, 0.0039, 0.6111], ["Si", 0.6689, 0.3365, 0.6112], ["Si", 0.8351, 0.6685, 0.6088], ["Si", 0.8376, 0.1738, 0.6123], ["C", 0.1703, 0.6719, 0.5965], ["C", 0.3338, 0.0036, 0.5966], ["C", 0.1703, 0.1716, 0.597], ["C", 0.3362, 0.5041, 0.596], ["C", 0.5022, 0.8387, 0.5958], ["C", 0.5022, 0.3366, 0.5968], ["C", 0.669, 0.6707, 0.5954], ["C", 0.8386, 0.0087, 0.5957], ["C", 0.6677, 0.1696, 0.5973], ["C", 0.8339, 0.5015, 0.5961], ["C", 0.9991, 0.8373, 0.5955], ["C", 0.0019, 0.3384, 0.5959], ["Si", 0.1674, 0.6673, 0.5541], ["Si", 0.3335, 0.0008, 0.5543], ["Si", 0.1674, 0.1674, 0.5544], ["Si", 0.3335, 0.5006, 0.5539], ["Si", 0.4999, 0.8345, 0.5538], ["Si", 0.5002, 0.3335, 0.5543], ["Si", 0.6669, 0.667, 0.5535], ["Si", 0.8347, 0.0023, 0.5539], ["Si", 0.6669, 0.1671, 0.5546], ["Si", 0.8331, 0.4995, 0.554], ["Si", 0.9997, 0.8341, 0.5536], ["Si", 0.0, 0.3339, 0.5542], ["C", 0.1667, 0.5, 0.5399], ["C", 0.3333, 0.8333, 0.5399], ["C", 0.1667, 1.0, 0.5399], ["C", 0.3333, 0.3333, 0.5399], ["C", 0.5, 0.6667, 0.5399], ["C", 0.5, 0.1667, 0.5399], ["C", 0.6667, 0.5, 0.5399], ["C", 0.8333, 0.8333, 0.5399], ["C", 0.6667, 1.0, 0.5399], ["C", 0.8333, 0.3333, 0.5399], ["C", 0.0, 0.6667, 0.5399], ["C", 0.0, 0.1667, 0.5399], ["Si", 0.1667, 0.5, 0.4977], ["Si", 0.3333, 0.8333, 0.4977], ["Si", 0.1667, 1.0, 0.4977], ["Si", 0.3333, 0.3333, 0.4977], ["Si", 0.5, 0.6667, 0.4977], ["Si", 0.5, 0.1667, 0.4977], ["Si", 0.6667, 0.5, 0.4977], ["Si", 0.8333, 0.8333, 0.4977], ["Si", 0.6667, 1.0, 0.4977], ["Si", 0.8333, 0.3333, 0.4977], ["Si", 0.0, 0.6667, 0.4977], ["Si", 0.0, 0.1667, 0.4977], ["C", 0.1667, 0.6667, 0.4837], ["C", 0.3333, 0.0, 0.4837], ["C", 0.1667, 0.1667, 0.4837], ["C", 0.3333, 0.5, 0.4837], ["C", 0.5, 0.8333, 0.4837], ["C", 0.5, 0.3333, 0.4837], ["C", 0.6667, 0.6667, 0.4837], ["C", 0.8333, 0.0, 0.4837], ["C", 0.6667, 0.1667, 0.4837], ["C", 0.8333, 0.5, 0.4837], ["C", 0.0, 0.8333, 0.4837], ["C", 0.0, 0.3333, 0.4837], ["Si", 0.1667, 0.6667, 0.4417], ["Si", 0.3333, 0.0, 0.4417], ["Si", 0.1667, 0.1667, 0.4417], ["Si", 0.3333, 0.5, 0.4417], ["Si", 0.5, 0.8333, 0.4417], ["Si", 0.5, 0.3333, 0.4417], ["Si", 0.6667, 0.6667, 0.4417], ["Si", 0.8333, 0.0, 0.4417], ["Si", 0.6667, 0.1667, 0.4417], ["Si", 0.8333, 0.5, 0.4417], ["Si", 0.0, 0.8333, 0.4417], ["Si", 0.0, 0.3333, 0.4417], ["C", 1.0, 0.5, 0.4278], ["C", 0.1667, 0.8333, 0.4278], ["C", 0.0, 0.0, 0.4278], ["C", 0.1667, 0.3333, 0.4278], ["C", 0.3333, 0.6667, 0.4278], ["C", 0.3333, 0.1667, 0.4278], ["C", 0.5, 0.5, 0.4278], ["C", 0.6667, 0.8333, 0.4278], ["C", 0.5, 1.0, 0.4278], ["C", 0.6667, 0.3333, 0.4278], ["C", 0.8333, 0.6667, 0.4278], ["C", 0.8333, 0.1667, 0.4278], ["Si", 1.0, 0.5, 0.3857], ["Si", 0.1667, 0.8333, 0.3857], ["Si", 0.0, 0.0, 0.3857], ["Si", 0.1667, 0.3333, 0.3857], ["Si", 0.3333, 0.6667, 0.3857], ["Si", 0.3333, 0.1667, 0.3857], ["Si", 0.5, 0.5, 0.3857], ["Si", 0.6667, 0.8333, 0.3857], ["Si", 0.5, 1.0, 0.3857], ["Si", 0.6667, 0.3333, 0.3857], ["Si", 0.8333, 0.6667, 0.3857], ["Si", 0.8333, 0.1667, 0.3857], ["C", 0.1667, 0.6667, 0.3717], ["C", 0.3333, 0.0, 0.3717], ["C", 0.1667, 0.1667, 0.3717], ["C", 0.3333, 0.5, 0.3717], ["C", 0.5, 0.8333, 0.3717], ["C", 0.5, 0.3333, 0.3717], ["C", 0.6667, 0.6667, 0.3717], ["C", 0.8333, 0.0, 0.3717], ["C", 0.6667, 0.1667, 0.3717], ["C", 0.8333, 0.5, 0.3717], ["C", 0.0, 0.8333, 0.3717], ["C", 0.0, 0.3333, 0.3717], ["H", 0.1667, 0.6667, 0.3478], ["H", 0.3333, 0.0, 0.3478], ["H", 0.1667, 0.1667, 0.3478], ["H", 0.3333, 0.5, 0.3478], ["H", 0.5, 0.8333, 0.3478], ["H", 0.5, 0.3333, 0.3478], ["H", 0.6667, 0.6667, 0.3478], ["H", 0.8333, 0.0, 0.3478], ["H", 0.6667, 0.1667, 0.3478], ["H", 0.8333, 0.5, 0.3478], ["H", 0.0, 0.8333, 0.3478], ["H", 0.0, 0.3333, 0.3478], ["Si", 0.9939, 0.4971, 0.0016], ["Si", 0.163, 0.8327, 0.9966], ["Si", 0.9955, 0.9991, 0.9977], ["Si", 0.1627, 0.3344, 0.0011], ["Si", 0.3305, 0.6695, 0.9982], ["Si", 0.3355, 0.1708, 0.9988], ["Si", 0.4984, 0.5036, 1.0], ["Si", 0.6634, 0.8328, 0.9992], ["Si", 0.4987, 0.0018, 0.9989], ["Si", 0.6623, 0.3321, 0.0009], ["Si", 0.8282, 0.6654, 0.9987], ["Si", 0.8285, 0.1633, 0.0011], ["C", 0.1625, 0.667, 0.0135], ["C", 0.3298, 0.9999, 0.0129], ["C", 0.1645, 0.1672, 0.0127], ["C", 0.3289, 0.501, 0.0136], ["C", 0.4971, 0.8341, 0.0138], ["C", 0.4977, 0.3354, 0.0148], ["C", 0.6647, 0.6676, 0.0145], ["C", 0.8321, 0.9992, 0.0144], ["C", 0.6642, 0.1662, 0.0149], ["C", 0.8294, 0.4996, 0.0148], ["C", 0.998, 0.834, 0.0126], ["C", 0.9966, 0.3313, 0.0151], ["Si", 0.1664, 0.6678, 0.0553], ["Si", 0.3324, 0.9995, 0.0549], ["Si", 0.1662, 0.1666, 0.0554], ["Si", 0.3324, 0.5003, 0.0557], ["Si", 0.4994, 0.8335, 0.0553], ["Si", 0.4997, 0.3336, 0.0559], ["Si", 0.6667, 0.667, 0.0557], ["Si", 0.8331, 0.9992, 0.0557], ["Si", 0.6659, 0.166, 0.0561], ["Si", 0.8326, 0.5004, 0.056], ["Si", 0.9998, 0.8335, 0.0548], ["Si", 0.9999, 0.3329, 0.0566], ["C", 0.1667, 0.5, 0.0699], ["C", 0.3333, 0.8333, 0.0699], ["C", 0.1667, 1.0, 0.0699], ["C", 0.3333, 0.3333, 0.0699], ["C", 0.5, 0.6667, 0.0699], ["C", 0.5, 0.1667, 0.0699], ["C", 0.6667, 0.5, 0.0699], ["C", 0.8333, 0.8333, 0.0699], ["C", 0.6667, 1.0, 0.0699], ["C", 0.8333, 0.3333, 0.0699], ["C", 0.0, 0.6667, 0.0699], ["C", 0.0, 0.1667, 0.0699], ["Si", 0.1667, 0.5, 0.1121], ["Si", 0.3333, 0.8333, 0.1121], ["Si", 0.1667, 1.0, 0.1121], ["Si", 0.3333, 0.3333, 0.1121], ["Si", 0.5, 0.6667, 0.1121], ["Si", 0.5, 0.1667, 0.1121], ["Si", 0.6667, 0.5, 0.1121], ["Si", 0.8333, 0.8333, 0.1121], ["Si", 0.6667, 1.0, 0.1121], ["Si", 0.8333, 0.3333, 0.1121], ["Si", 0.0, 0.6667, 0.1121], ["Si", 0.0, 0.1667, 0.1121], ["C", 0.1667, 0.6667, 0.1261], ["C", 0.3333, 0.0, 0.1261], ["C", 0.1667, 0.1667, 0.1261], ["C", 0.3333, 0.5, 0.1261], ["C", 0.5, 0.8333, 0.1261], ["C", 0.5, 0.3333, 0.1261], ["C", 0.6667, 0.6667, 0.1261], ["C", 0.8333, 0.0, 0.1261], ["C", 0.6667, 0.1667, 0.1261], ["C", 0.8333, 0.5, 0.1261], ["C", 0.0, 0.8333, 0.1261], ["C", 0.0, 0.3333, 0.1261], ["Si", 0.1667, 0.6667, 0.1681], ["Si", 0.3333, 0.0, 0.1681], ["Si", 0.1667, 0.1667, 0.1681], ["Si", 0.3333, 0.5, 0.1681], ["Si", 0.5, 0.8333, 0.1681], ["Si", 0.5, 0.3333, 0.1681], ["Si", 0.6667, 0.6667, 0.1681], ["Si", 0.8333, 0.0, 0.1681], ["Si", 0.6667, 0.1667, 0.1681], ["Si", 0.8333, 0.5, 0.1681], ["Si", 0.0, 0.8333, 0.1681], ["Si", 0.0, 0.3333, 0.1681], ["C", 1.0, 0.5, 0.182], ["C", 0.1667, 0.8333, 0.182], ["C", 0.0, 0.0, 0.182], ["C", 0.1667, 0.3333, 0.182], ["C", 0.3333, 0.6667, 0.182], ["C", 0.3333, 0.1667, 0.182], ["C", 0.5, 0.5, 0.182], ["C", 0.6667, 0.8333, 0.182], ["C", 0.5, 1.0, 0.182], ["C", 0.6667, 0.3333, 0.182], ["C", 0.8333, 0.6667, 0.182], ["C", 0.8333, 0.1667, 0.182], ["Si", 1.0, 0.5, 0.2241], ["Si", 0.1667, 0.8333, 0.2241], ["Si", 0.0, 0.0, 0.2241], ["Si", 0.1667, 0.3333, 0.2241], ["Si", 0.3333, 0.6667, 0.2241], ["Si", 0.3333, 0.1667, 0.2241], ["Si", 0.5, 0.5, 0.2241], ["Si", 0.6667, 0.8333, 0.2241], ["Si", 0.5, 1.0, 0.2241], ["Si", 0.6667, 0.3333, 0.2241], ["Si", 0.8333, 0.6667, 0.2241], ["Si", 0.8333, 0.1667, 0.2241], ["C", 0.1667, 0.6667, 0.2381], ["C", 0.3333, 0.0, 0.2381], ["C", 0.1667, 0.1667, 0.2381], ["C", 0.3333, 0.5, 0.2381], ["C", 0.5, 0.8333, 0.2381], ["C", 0.5, 0.3333, 0.2381], ["C", 0.6667, 0.6667, 0.2381], ["C", 0.8333, 0.0, 0.2381], ["C", 0.6667, 0.1667, 0.2381], ["C", 0.8333, 0.5, 0.2381], ["C", 0.0, 0.8333, 0.2381], ["C", 0.0, 0.3333, 0.2381], ["H", 0.1667, 0.6667, 0.262], ["H", 0.3333, 0.0, 0.262], ["H", 0.1667, 0.1667, 0.262], ["H", 0.3333, 0.5, 0.262], ["H", 0.5, 0.8333, 0.262], ["H", 0.5, 0.3333, 0.262], ["H", 0.6667, 0.6667, 0.262], ["H", 0.8333, 0.0, 0.262], ["H", 0.6667, 0.1667, 0.262], ["H", 0.8333, 0.5, 0.262], ["H", 0.0, 0.8333, 0.262], ["H", 0.0, 0.3333, 0.262], ["Sn", 0.5458, 0.711, 0.67], ["O", 0.1494, 0.5939, 0.7036], ["Ho", 0.5277, 0.133, 0.8169], ["O", 0.2935, 0.9659, 0.9027], ["O", 0.4053, 0.0111, 0.7067], ["O", 0.2528, 0.0656, 0.8317], ["Ho", 0.1634, 0.5188, 0.8674], ["O", 0.7145, 0.8209, 0.8885], ["O", 0.8377, 0.6647, 0.6457], ["O", 0.1798, 0.1508, 0.766], ["Ho", 0.0378, 0.6513, 0.7392], ["Ho", 0.5596, 0.8724, 0.8645], ["O", 0.8019, 0.8008, 0.7868], ["O", 0.8347, 0.1686, 0.9651], ["Ho", 0.6896, 0.1879, 0.9315], ["Ho", 0.6858, 0.3469, 0.7536], ["O", 0.4844, 0.5539, 0.7015], ["O", 0.7327, 0.4072, 0.9109], ["O", 0.4832, 0.8089, 0.6987], ["Sn", 0.9711, 0.841, 0.6709], ["O", 0.9317, 0.383, 0.8522], ["Ho", 0.7434, 0.9814, 0.798], ["O", 0.9002, 0.2057, 0.9117], ["Ho", 0.3194, 0.3324, 0.679], ["O", 0.8286, 0.0265, 0.7466], ["O", 0.802, 0.5552, 0.7261], ["Ho", 0.7185, 0.7276, 0.7434], ["O", 0.999, 0.0082, 0.9616], ["O", 0.9541, 0.217, 0.801], ["O", 0.9794, 0.4713, 0.966], ["Ho", 0.6308, 0.6128, 0.8124], ["O", 0.1487, 0.5771, 0.8172], ["O", 0.8907, 0.97, 0.836], ["O", 0.6704, 0.839, 0.9641], ["O", 0.7216, 0.6124, 0.8542], ["O", 0.8468, 0.1875, 0.648], ["O", 0.1482, 0.3218, 0.7084], ["Sn", 0.5385, 0.1685, 0.6778], ["O", 0.3317, 0.7412, 0.8804], ["O", 0.286, 0.7783, 0.7519], ["Ho", 0.6145, 0.9922, 0.7315], ["O", 0.3375, 0.2664, 0.9062], ["O", 0.3563, 0.6801, 0.6469], ["O", 0.6868, 0.856, 0.6437], ["O", 0.3492, 0.178, 0.6486], ["O", 0.4888, 0.0025, 0.6481], ["Ho", 0.3674, 0.838, 0.9289], ["O", 0.0902, 0.5116, 0.9135], ["O", 0.9839, 0.7316, 0.8927], ["O", 0.1607, 0.3221, 0.8623], ["O", 0.752, 0.3862, 0.805], ["Sn", 0.9526, 0.4047, 0.8059], ["O", 0.0071, 0.5146, 0.6465], ["Ho", 0.3584, 0.7315, 0.7955], ["Ho", 0.2715, 0.9996, 0.7457], ["O", 0.5524, 0.7611, 0.8212], ["O", 0.341, 0.1851, 0.9631], ["O", 0.618, 0.0813, 0.7749], ["Ho", 0.0331, 0.2389, 0.7525], ["O", 0.5982, 0.979, 0.9101], ["Sn", 0.0565, 0.352, 0.9419], ["Ho", 0.2172, 0.869, 0.8592], ["O", 0.5412, 0.7669, 0.7571], ["Ho", 0.9445, 0.6038, 0.9309], ["Ho", 0.8068, 0.9601, 0.928], ["Sn", 0.8825, 0.8172, 0.8679], ["O", 0.39, 0.8996, 0.8265], ["O", 0.5811, 0.4988, 0.7654], ["O", 0.6934, 0.0762, 0.8398], ["O", 0.5116, 0.5168, 0.6467], ["Ho", 0.0432, 0.9484, 0.8032], ["O", 0.8265, 0.6542, 0.9633], ["O", 0.2684, 0.4529, 0.7665], ["O", 0.1624, 0.8303, 0.9602], ["O", 0.0078, 0.0093, 0.647], ["O", 0.5017, 0.3118, 0.7004], ["O", 0.4512, 0.2016, 0.7716], ["O", 0.505, 0.0135, 0.9631], ["Ho", 0.182, 0.0522, 0.9266], ["O", 0.7031, 0.2174, 0.7086], ["O", 0.1711, 0.3481, 0.6466], ["O", 0.416, 0.4102, 0.8183], ["Ho", 0.3316, 0.2612, 0.8575], ["O", 0.0777, 0.8385, 0.7663], ["Sn", 0.3702, 0.3403, 0.7768], ["Ho", 0.2804, 0.8059, 0.6793], ["Ho", 0.0043, 0.3597, 0.6764], ["O", 0.4915, 0.5074, 0.9647], ["O", 0.147, 0.8391, 0.6458], ["Ho", 0.5207, 0.3803, 0.934], ["O", 0.6504, 0.3219, 0.9653], ["O", 0.9502, 0.4235, 0.7599], ["O", 0.3257, 0.6726, 0.9629], ["O", 0.5425, 0.2627, 0.8557], ["O", 0.6663, 0.3395, 0.6485], ["O", 0.0002, 0.0094, 0.8943], ["O", 0.0944, 0.8432, 0.7042], ["Ho", 0.6875, 0.5143, 0.6833], ["Ho", 0.9318, 0.1649, 0.8618], ["O", 0.7702, 0.7618, 0.6928], ["Ho", 0.3361, 0.6056, 0.7293], ["Ho", 0.7551, 0.4321, 0.8618], ["O", 0.0101, 0.7919, 0.8363]]}, "structure_after_r2scan": {"lattice_angstrom": [[9.228, 5.328, 0.0], [-9.228, 5.328, 0.0], [0.0, 0.0, 44.94]], "sites_fractional": [["Si", 0.0037, 0.5023, 0.611], ["Si", 0.1649, 0.834, 0.6099], ["Si", 0.0016, 0.0012, 0.6108], ["Si", 0.1689, 0.3361, 0.61], ["Si", 0.3385, 0.6684, 0.61], ["Si", 0.3359, 0.1668, 0.6117], ["Si", 0.5038, 0.5013, 0.6091], ["Si", 0.6723, 0.8385, 0.6084], ["Si", 0.5007, 0.0006, 0.6111], ["Si", 0.6686, 0.332, 0.6115], ["Si", 0.835, 0.6647, 0.6088], ["Si", 0.8376, 0.1706, 0.612], ["C", 0.1703, 0.6689, 0.5965], ["C", 0.3335, 0.0, 0.5966], ["C", 0.1687, 0.1674, 0.597], ["C", 0.3364, 0.501, 0.5958], ["C", 0.5025, 0.8357, 0.5958], ["C", 0.5023, 0.3332, 0.5966], ["C", 0.6691, 0.6677, 0.5954], ["C", 0.8379, 0.0045, 0.596], ["C", 0.6675, 0.1663, 0.5971], ["C", 0.8339, 0.4977, 0.5963], ["C", 0.9993, 0.8336, 0.5957], ["C", 0.0024, 0.3352, 0.5959], ["Si", 0.1677, 0.6672, 0.5543], ["Si", 0.3336, 0.0003, 0.5544], ["Si", 0.1671, 0.1668, 0.5545], ["Si", 0.3338, 0.5003, 0.5539], ["Si", 0.5003, 0.8343, 0.554], ["Si", 0.5006, 0.3332, 0.5543], ["Si", 0.6672, 0.6668, 0.5536], ["Si", 0.8348, 0.0017, 0.5541], ["Si", 0.6671, 0.1668, 0.5547], ["Si", 0.8333, 0.499, 0.5542], ["Si", 0.9999, 0.8338, 0.5539], ["Si", 0.0004, 0.3337, 0.5543], ["C", 0.1667, 0.5, 0.5399], ["C", 0.3333, 0.8333, 0.5399], ["C", 0.1667, 1.0, 0.5399], ["C", 0.3333, 0.3333, 0.5399], ["C", 0.5, 0.6667, 0.5399], ["C", 0.5, 0.1667, 0.5399], ["C", 0.6667, 0.5, 0.5399], ["C", 0.8333, 0.8333, 0.5399], ["C", 0.6667, 1.0, 0.5399], ["C", 0.8333, 0.3333, 0.5399], ["C", 0.0, 0.6667, 0.5399], ["C", 0.0, 0.1667, 0.5399], ["Si", 0.1667, 0.5, 0.4977], ["Si", 0.3333, 0.8333, 0.4977], ["Si", 0.1667, 1.0, 0.4977], ["Si", 0.3333, 0.3333, 0.4977], ["Si", 0.5, 0.6667, 0.4977], ["Si", 0.5, 0.1667, 0.4977], ["Si", 0.6667, 0.5, 0.4977], ["Si", 0.8333, 0.8333, 0.4977], ["Si", 0.6667, 1.0, 0.4977], ["Si", 0.8333, 0.3333, 0.4977], ["Si", 0.0, 0.6667, 0.4977], ["Si", 0.0, 0.1667, 0.4977], ["C", 0.1667, 0.6667, 0.4837], ["C", 0.3333, 0.0, 0.4837], ["C", 0.1667, 0.1667, 0.4837], ["C", 0.3333, 0.5, 0.4837], ["C", 0.5, 0.8333, 0.4837], ["C", 0.5, 0.3333, 0.4837], ["C", 0.6667, 0.6667, 0.4837], ["C", 0.8333, 0.0, 0.4837], ["C", 0.6667, 0.1667, 0.4837], ["C", 0.8333, 0.5, 0.4837], ["C", 0.0, 0.8333, 0.4837], ["C", 0.0, 0.3333, 0.4837], ["Si", 0.1667, 0.6667, 0.4417], ["Si", 0.3333, 0.0, 0.4417], ["Si", 0.1667, 0.1667, 0.4417], ["Si", 0.3333, 0.5, 0.4417], ["Si", 0.5, 0.8333, 0.4417], ["Si", 0.5, 0.3333, 0.4417], ["Si", 0.6667, 0.6667, 0.4417], ["Si", 0.8333, 0.0, 0.4417], ["Si", 0.6667, 0.1667, 0.4417], ["Si", 0.8333, 0.5, 0.4417], ["Si", 0.0, 0.8333, 0.4417], ["Si", 0.0, 0.3333, 0.4417], ["C", 1.0, 0.5, 0.4278], ["C", 0.1667, 0.8333, 0.4278], ["C", 0.0, 0.0, 0.4278], ["C", 0.1667, 0.3333, 0.4278], ["C", 0.3333, 0.6667, 0.4278], ["C", 0.3333, 0.1667, 0.4278], ["C", 0.5, 0.5, 0.4278], ["C", 0.6667, 0.8333, 0.4278], ["C", 0.5, 1.0, 0.4278], ["C", 0.6667, 0.3333, 0.4278], ["C", 0.8333, 0.6667, 0.4278], ["C", 0.8333, 0.1667, 0.4278], ["Si", 1.0, 0.5, 0.3857], ["Si", 0.1667, 0.8333, 0.3857], ["Si", 0.0, 0.0, 0.3857], ["Si", 0.1667, 0.3333, 0.3857], ["Si", 0.3333, 0.6667, 0.3857], ["Si", 0.3333, 0.1667, 0.3857], ["Si", 0.5, 0.5, 0.3857], ["Si", 0.6667, 0.8333, 0.3857], ["Si", 0.5, 1.0, 0.3857], ["Si", 0.6667, 0.3333, 0.3857], ["Si", 0.8333, 0.6667, 0.3857], ["Si", 0.8333, 0.1667, 0.3857], ["C", 0.1667, 0.6667, 0.3717], ["C", 0.3333, 0.0, 0.3717], ["C", 0.1667, 0.1667, 0.3717], ["C", 0.3333, 0.5, 0.3717], ["C", 0.5, 0.8333, 0.3717], ["C", 0.5, 0.3333, 0.3717], ["C", 0.6667, 0.6667, 0.3717], ["C", 0.8333, 0.0, 0.3717], ["C", 0.6667, 0.1667, 0.3717], ["C", 0.8333, 0.5, 0.3717], ["C", 0.0, 0.8333, 0.3717], ["C", 0.0, 0.3333, 0.3717], ["H", 0.1667, 0.6667, 0.3478], ["H", 0.3333, 0.0, 0.3478], ["H", 0.1667, 0.1667, 0.3478], ["H", 0.3333, 0.5, 0.3478], ["H", 0.5, 0.8333, 0.3478], ["H", 0.5, 0.3333, 0.3478], ["H", 0.6667, 0.6667, 0.3478], ["H", 0.8333, 0.0, 0.3478], ["H", 0.6667, 0.1667, 0.3478], ["H", 0.8333, 0.5, 0.3478], ["H", 0.0, 0.8333, 0.3478], ["H", 0.0, 0.3333, 0.3478], ["Si", 0.9962, 0.4971, 0.0008], ["Si", 0.1669, 0.8338, 0.9963], ["Si", 0.997, 0.9986, 0.997], ["Si", 0.1631, 0.333, 0.0007], ["Si", 0.3314, 0.6673, 0.9977], ["Si", 0.3349, 0.1681, 0.9986], ["Si", 0.4989, 0.5019, 0.9987], ["Si", 0.6655, 0.8328, 0.9984], ["Si", 0.5007, 0.0016, 0.9985], ["Si", 0.6639, 0.3309, 0.0001], ["Si", 0.8312, 0.6648, 0.9976], ["Si", 0.8305, 0.1643, 0.0007], ["C", 0.1624, 0.666, 0.0133], ["C", 0.3308, 0.9982, 0.013], ["C", 0.1639, 0.1649, 0.0124], ["C", 0.3296, 0.4994, 0.0133], ["C", 0.4965, 0.8316, 0.0134], ["C", 0.4975, 0.3329, 0.0141], ["C", 0.6644, 0.6652, 0.0136], ["C", 0.8315, 0.9975, 0.0138], ["C", 0.6644, 0.1643, 0.0146], ["C", 0.8296, 0.4978, 0.0141], ["C", 0.9978, 0.8321, 0.0123], ["C", 0.9971, 0.3307, 0.0148], ["Si", 0.1669, 0.6678, 0.0553], ["Si", 0.3332, 0.9997, 0.055], ["Si", 0.1664, 0.1667, 0.0553], ["Si", 0.3329, 0.5002, 0.0556], ["Si", 0.4999, 0.8336, 0.0552], ["Si", 0.5001, 0.3338, 0.0557], ["Si", 0.6671, 0.667, 0.0553], ["Si", 0.8335, 0.9995, 0.0555], ["Si", 0.6663, 0.1663, 0.056], ["Si", 0.833, 0.5004, 0.0557], ["Si", 0.0003, 0.8335, 0.0547], ["Si", 0.0003, 0.3331, 0.0564], ["C", 0.1667, 0.5, 0.0699], ["C", 0.3333, 0.8333, 0.0699], ["C", 0.1667, 1.0, 0.0699], ["C", 0.3333, 0.3333, 0.0699], ["C", 0.5, 0.6667, 0.0699], ["C", 0.5, 0.1667, 0.0699], ["C", 0.6667, 0.5, 0.0699], ["C", 0.8333, 0.8333, 0.0699], ["C", 0.6667, 1.0, 0.0699], ["C", 0.8333, 0.3333, 0.0699], ["C", 0.0, 0.6667, 0.0699], ["C", 0.0, 0.1667, 0.0699], ["Si", 0.1667, 0.5, 0.1121], ["Si", 0.3333, 0.8333, 0.1121], ["Si", 0.1667, 1.0, 0.1121], ["Si", 0.3333, 0.3333, 0.1121], ["Si", 0.5, 0.6667, 0.1121], ["Si", 0.5, 0.1667, 0.1121], ["Si", 0.6667, 0.5, 0.1121], ["Si", 0.8333, 0.8333, 0.1121], ["Si", 0.6667, 1.0, 0.1121], ["Si", 0.8333, 0.3333, 0.1121], ["Si", 0.0, 0.6667, 0.1121], ["Si", 0.0, 0.1667, 0.1121], ["C", 0.1667, 0.6667, 0.1261], ["C", 0.3333, 0.0, 0.1261], ["C", 0.1667, 0.1667, 0.1261], ["C", 0.3333, 0.5, 0.1261], ["C", 0.5, 0.8333, 0.1261], ["C", 0.5, 0.3333, 0.1261], ["C", 0.6667, 0.6667, 0.1261], ["C", 0.8333, 0.0, 0.1261], ["C", 0.6667, 0.1667, 0.1261], ["C", 0.8333, 0.5, 0.1261], ["C", 0.0, 0.8333, 0.1261], ["C", 0.0, 0.3333, 0.1261], ["Si", 0.1667, 0.6667, 0.1681], ["Si", 0.3333, 0.0, 0.1681], ["Si", 0.1667, 0.1667, 0.1681], ["Si", 0.3333, 0.5, 0.1681], ["Si", 0.5, 0.8333, 0.1681], ["Si", 0.5, 0.3333, 0.1681], ["Si", 0.6667, 0.6667, 0.1681], ["Si", 0.8333, 0.0, 0.1681], ["Si", 0.6667, 0.1667, 0.1681], ["Si", 0.8333, 0.5, 0.1681], ["Si", 0.0, 0.8333, 0.1681], ["Si", 0.0, 0.3333, 0.1681], ["C", 1.0, 0.5, 0.182], ["C", 0.1667, 0.8333, 0.182], ["C", 0.0, 0.0, 0.182], ["C", 0.1667, 0.3333, 0.182], ["C", 0.3333, 0.6667, 0.182], ["C", 0.3333, 0.1667, 0.182], ["C", 0.5, 0.5, 0.182], ["C", 0.6667, 0.8333, 0.182], ["C", 0.5, 1.0, 0.182], ["C", 0.6667, 0.3333, 0.182], ["C", 0.8333, 0.6667, 0.182], ["C", 0.8333, 0.1667, 0.182], ["Si", 1.0, 0.5, 0.2241], ["Si", 0.1667, 0.8333, 0.2241], ["Si", 0.0, 0.0, 0.2241], ["Si", 0.1667, 0.3333, 0.2241], ["Si", 0.3333, 0.6667, 0.2241], ["Si", 0.3333, 0.1667, 0.2241], ["Si", 0.5, 0.5, 0.2241], ["Si", 0.6667, 0.8333, 0.2241], ["Si", 0.5, 1.0, 0.2241], ["Si", 0.6667, 0.3333, 0.2241], ["Si", 0.8333, 0.6667, 0.2241], ["Si", 0.8333, 0.1667, 0.2241], ["C", 0.1667, 0.6667, 0.2381], ["C", 0.3333, 0.0, 0.2381], ["C", 0.1667, 0.1667, 0.2381], ["C", 0.3333, 0.5, 0.2381], ["C", 0.5, 0.8333, 0.2381], ["C", 0.5, 0.3333, 0.2381], ["C", 0.6667, 0.6667, 0.2381], ["C", 0.8333, 0.0, 0.2381], ["C", 0.6667, 0.1667, 0.2381], ["C", 0.8333, 0.5, 0.2381], ["C", 0.0, 0.8333, 0.2381], ["C", 0.0, 0.3333, 0.2381], ["H", 0.1667, 0.6667, 0.262], ["H", 0.3333, 0.0, 0.262], ["H", 0.1667, 0.1667, 0.262], ["H", 0.3333, 0.5, 0.262], ["H", 0.5, 0.8333, 0.262], ["H", 0.5, 0.3333, 0.262], ["H", 0.6667, 0.6667, 0.262], ["H", 0.8333, 0.0, 0.262], ["H", 0.6667, 0.1667, 0.262], ["H", 0.8333, 0.5, 0.262], ["H", 0.0, 0.8333, 0.262], ["H", 0.0, 0.3333, 0.262], ["Sn", 0.5427, 0.6981, 0.6701], ["O", 0.1484, 0.5721, 0.7029], ["Ho", 0.5304, 0.1098, 0.8169], ["O", 0.3044, 0.9613, 0.903], ["O", 0.3954, 0.9921, 0.7055], ["O", 0.2502, 0.042, 0.8318], ["Ho", 0.1627, 0.5033, 0.8655], ["O", 0.7179, 0.8114, 0.8869], ["O", 0.8362, 0.6565, 0.6457], ["O", 0.1771, 0.1169, 0.7656], ["Ho", 0.0384, 0.629, 0.7386], ["Ho", 0.555, 0.8562, 0.8647], ["O", 0.8006, 0.7761, 0.7873], ["O", 0.8362, 0.1692, 0.9645], ["Ho", 0.6871, 0.1731, 0.9308], ["Ho", 0.6907, 0.3375, 0.7525], ["O", 0.4784, 0.5354, 0.7006], ["O", 0.7244, 0.388, 0.9091], ["O", 0.4768, 0.7903, 0.699], ["Sn", 0.969, 0.8287, 0.6716], ["O", 0.9335, 0.3671, 0.8504], ["Ho", 0.7501, 0.9602, 0.7991], ["O", 0.8917, 0.1844, 0.9108], ["Ho", 0.3168, 0.3161, 0.6789], ["O", 0.8157, 0.0021, 0.748], ["O", 0.8028, 0.5372, 0.7248], ["Ho", 0.7153, 0.7012, 0.7441], ["O", 0.9966, 0.0031, 0.9609], ["O", 0.9522, 0.1964, 0.7989], ["O", 0.9872, 0.4747, 0.9651], ["Ho", 0.6238, 0.5922, 0.8129], ["O", 0.1588, 0.5604, 0.8148], ["O", 0.8998, 0.954, 0.8357], ["O", 0.6666, 0.8345, 0.9631], ["O", 0.7291, 0.5937, 0.8532], ["O", 0.8465, 0.183, 0.6475], ["O", 0.1343, 0.286, 0.7066], ["Sn", 0.5399, 0.1533, 0.679], ["O", 0.3283, 0.7226, 0.8823], ["O", 0.2895, 0.7602, 0.749], ["Ho", 0.6005, 0.9586, 0.7334], ["O", 0.3301, 0.2441, 0.9057], ["O", 0.3561, 0.6742, 0.6466], ["O", 0.6832, 0.8459, 0.6443], ["O", 0.345, 0.1715, 0.648], ["O", 0.4898, 0.9958, 0.6479], ["Ho", 0.3709, 0.831, 0.9289], ["O", 0.068, 0.4859, 0.9103], ["O", 0.9962, 0.7377, 0.8961], ["O", 0.1611, 0.3071, 0.8611], ["O", 0.7483, 0.3453, 0.8029], ["Sn", 0.9595, 0.3872, 0.8044], ["O", 0.01, 0.5073, 0.6466], ["Ho", 0.3772, 0.7439, 0.7947], ["Ho", 0.268, 0.9732, 0.7455], ["O", 0.5542, 0.7448, 0.8216], ["O", 0.3379, 0.1748, 0.9626], ["O", 0.5644, 0.9851, 0.7795], ["Ho", 0.0345, 0.2085, 0.7517], ["O", 0.5978, 0.9629, 0.91], ["Sn", 0.0531, 0.3408, 0.9411], ["Ho", 0.2205, 0.8544, 0.8613], ["O", 0.5327, 0.7267, 0.7562], ["Ho", 0.9255, 0.5768, 0.9293], ["Ho", 0.8065, 0.9483, 0.9266], ["Sn", 0.8864, 0.8016, 0.8682], ["O", 0.3939, 0.8835, 0.8309], ["O", 0.5857, 0.4761, 0.7658], ["O", 0.6981, 0.059, 0.8399], ["O", 0.5115, 0.5087, 0.6463], ["Ho", 0.045, 0.9186, 0.8039], ["O", 0.8304, 0.6526, 0.9621], ["O", 0.2651, 0.4101, 0.7626], ["O", 0.172, 0.8368, 0.9601], ["O", 0.0047, 0.9973, 0.6476], ["O", 0.5028, 0.2993, 0.6995], ["O", 0.4571, 0.1759, 0.7701], ["O", 0.5072, 0.0094, 0.9625], ["Ho", 0.1763, 0.0296, 0.9268], ["O", 0.6895, 0.1887, 0.712], ["O", 0.1749, 0.3439, 0.6464], ["O", 0.4152, 0.3828, 0.8175], ["Ho", 0.3263, 0.2371, 0.8571], ["O", 0.0811, 0.8085, 0.7677], ["Sn", 0.3722, 0.311, 0.7762], ["Ho", 0.2744, 0.7863, 0.6797], ["Ho", 0.0095, 0.3489, 0.6759], ["O", 0.4893, 0.4979, 0.9634], ["O", 0.1473, 0.8308, 0.6463], ["Ho", 0.5083, 0.3577, 0.9343], ["O", 0.6538, 0.3168, 0.9643], ["O", 0.9512, 0.4071, 0.7587], ["O", 0.3205, 0.6638, 0.9625], ["O", 0.5387, 0.2426, 0.8544], ["O", 0.6646, 0.3293, 0.6488], ["O", 0.002, 0.9998, 0.8938], ["O", 0.0898, 0.8242, 0.7047], ["Ho", 0.6836, 0.5027, 0.6825], ["Ho", 0.9334, 0.1463, 0.8619], ["O", 0.7676, 0.7474, 0.6933], ["Ho", 0.3337, 0.5832, 0.73], ["Ho", 0.7498, 0.4055, 0.8602], ["O", 0.0144, 0.7681, 0.838]]}, "definitions": "The barrier for holes is the channel's valence edge less the insulator's, and that for electrons is the insulator's conduction edge less the channel's. By our own rule, the glass's valence edge passes over one filled level for every 20 anions, which in oxides usually puts it 0.2 to 0.7 eV under the highest, and with nitrogen can put it further. Its conduction edge passes over up to as many empty levels that are spread over fewer than ten atoms.", "notes_on_the_results": {"why_null": "Most of this design's stacks have no gap, so charge can cross their interfaces and pin the line-up. The mean barriers are left null, as are those of each stack with no gap."}, "run_times": ["r²SCAN and HSE06 on the channel's crystal in our DFT code (8 atoms): 8 s on 16 vCPUs (Intel Xeon).", "melt, quench and vibrations of the glass with PET-MAD, 6 runs (104 atoms): 1,401 to 1,928 s each on 4 vCPUs (AMD EPYC).", "r²SCAN relaxation of the glass in our DFT code, 6 runs (104 atoms): 164 to 677 s each on 16 vCPUs (AMD EPYC, Intel Xeon).", "levels of the glass in our DFT code, once with HSE06 and twice with dielectric-dependent PBE0, 6 runs (104 atoms): 376 to 603 s each on 16 vCPUs (Intel Xeon).", "melt and quench of the insulator on the channel with PET-MAD, 10 runs (271 atoms): 917 to 2,056 s each on 16 vCPUs (AMD EPYC).", "r²SCAN relaxation of the stack in our DFT code, 10 runs (367 atoms): 261 to 709 s each on 16 vCPUs (AMD EPYC, Intel Xeon)."]}